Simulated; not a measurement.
{"formula": "La3Cu6Ga5", "space_group": "Immm", "property": "optical response and colour of a metal", "method": {"name": "r²SCAN", "program": "dft", "known_error": "In our tests on 21 metals, its reflectance near 633 nm missed the measured one by 4 percentage points in the median, but by 19 to 28 in copper, TiN and AuAl₂, and in an earlier test by 38 in VN."}, "notes": ["The spectrum is that of independent particles, without local fields or spin–orbit coupling. The free electrons' damping isn't calculated, but taken as 0.1 eV. The transitions between bands are smeared by 0.1 eV, and their lifetimes, which would smooth peaks and dips, are left out.", "A reflectance is a flat surface's at normal incidence, and the colour is that of its mirror reflection in daylight. They and ε are means over polarisations. The film is free-standing and has that mean ε, and the sunlight is AM1.5G. The sphere is far smaller than the wavelength, and a value for a range is a mean over photon energy.", "r²SCAN puts the filled d bands of Cu too high, so any transitions from them begin too low, in a true metal by some tenths of an eV. r²SCAN misplaces the f levels of La, so the transitions from or to them are unreliable.", "The lowest plasmon is taken as the first energy at which ε₁ rises through zero with an ε₂ under 2, or under 5 if that zero is sharp. The strongest peak of energy loss can lie far higher. Over 8 eV ε₁ often grazes zero, so the plasmon can be many eV wide, and another zero could have counted. Its energy hasn't been tested against measurement."], "values": {"unscreened_plasma_energy_of_free_electrons_eV": 3.31, "least_unscreened_plasma_energy_over_polarisations_eV": 2.97, "polarisation_of_plasmon_and_onset": "along a", "lowest_plasmon_eV": 13.4, "interband_onset_eV": null, "reflectance_percent": {"450 nm": 53, "550 nm": 54, "633 nm": 55, "650 nm": 56}, "permittivity_at_633_nm": {"ε1": -2.6, "ε2": 19}, "interband_ε2": {"0.5 eV": 84, "0.75 eV": 57, "1 eV": 37, "1.25 eV": 27, "1.5 eV": 23, "2 eV": 18, "3 eV": 13, "5 eV": 8.8}, "plasmonic_quality_−ε1/ε2_at_633_nm": 0.14, "colour_CIELAB": {"L*": 79, "a*": 0, "b*": 1, "C*": 1}, "sunlight_absorbed_by_an_opaque_piece_percent": 40, "daylight_through_a_10_nm_film_percent": 24, "width_of_hyperbolic_range_eV": 0.0, "absorption_of_a_small_sphere_in_water_um2_per_um3": {"400 to 700 nm": 17, "700 to 1350 nm": 5.6}, "mean_interband_ε2_from_800_to_2500_nm": 43}, "structure": {"cell": {"a": 4.395, "b": 8.789, "c": 13.138}, "sites": [["La", "2a", 0, 0, 0], ["La", "4i", 0, 0, 0.3035], ["Cu", "4h", 0, 0.1914, 0.5], ["Cu", "8l", 0, 0.2807, 0.1284], ["Ga", "2d", 0.5, 0, 0.5], ["Ga", "8l", 0, 0.3522, 0.3408]], "relaxed_in": "r²SCAN", "starting_structure": "a calculated one from the Alexandria database"}, "ground_state": {"method": "r²SCAN", "program": "dft", "energy_above_hull_meV_per_atom": 66, "magnetic_order": "none"}, "notes_on_the_results": {"notes": ["The free electrons' plasma energy is 3.31 eV (3.7 along a, 3.0 along b and 3.3 along c). The plasmon is given for light polarised along a, where the crystal conducts best. That polarisation's ε₁ first rises through zero at 2.25 eV, but with an ε₂ of 14 that is too damped to count as a plasmon. The lowest zero that is sharp, or has little loss, is the plasmon at 13.40 eV.", "For light polarised along a, the ε₂ of the transitions between bands is already over 1 at 0.3 eV, the lowest energy that is looked at, so no onset is given. A clear window, in which it stays under 1 just above the plasmon, is looked for only where the plasmon lies under 5 eV.", "At 633 nm, by axis, ε is −1.1 + 15i along a, −0.88 + 18i along b and −5.9 + 23i along c. Depending on the polarisation, it reflects 50% along a, 53% along b and 61% along c, a contrast of 11 points.", "The absorption of a small sphere of it in water has no strong, clear peak between 0.5 and 5 eV, but rises to 59 μm² per μm³ by 5 eV. The sphere's plasmon needs ε₁ near −3.5 and a small ε₂.", "From 4.12 eV to 5.14 eV, ε₁ is negative for one polarisation and positive for another, and that is the widest of several such stretches. But to count as hyperbolic it has to be larger in size than ε₂ in both, and no such range is 0.05 eV wide. Within that stretch it comes nearest at 4.66 eV, where ε is 2.2 + 8.8i along a, −2.6 + 10i along b and −0.87 + 8.5i along c."]}, "run_times": {"this_property": ["r²SCAN single point with independent-particle optics (14 atoms, 288 k-points, 144-point k-mesh for the optics, 218 bands, k·p interpolation between the k-points): 2.2 min on 4 vCPUs (AMD EPYC)."]}}